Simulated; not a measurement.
{"formula": "Y2RhAuGa4", "space_group": "Amm2", "property": "Mössbauer parameters", "of": {"nucleus": "197Au"}, "method": {"name": "r²SCAN", "program": "dft", "known_error": "Those of linear gold(I) were 11 to 38% too small, and those of square-planar gold(III) up to 1.9 mm/s off, most of all where the measured one is near zero."}, "notes": ["Spin–orbit coupling is left out, which can move the gradients at and beside Au. In our tests it moved some heavy elements' by next to nothing, and Bi's in Bi₂Se₃ by over half.", "The line was fitted to shifts from −1.47 to +2.45 mm/s, so one outside that range may be further off."], "structure": {"cell": {"a": 6.661, "b": 4.382, "c": 10.156}, "sites": [["Y", "2a", 0, 0, 0], ["Y", "2b", 0.5, 0, 0.172], ["Rh", "2a", 0, 0, 0.2868], ["Au", "2b", 0.5, 0, 0.8808], ["Ga", "4c", 0.1905, 0, 0.7122], ["Ga", "4c", 0.2977, 0, 0.4543]], "relaxed_in": "r²SCAN", "starting_structure": "a calculated one from the Open Quantum Materials Database"}, "values": {"sites": {"Au": {"isomer_shift_mm_per_s": null, "quadrupole_splitting_mm_per_s": 1.45, "Vzz_1e21_V_per_m2": 13.6, "asymmetry": 0.23, "Vzz_axis": "along a"}}}, "ground_state": {"method": "r²SCAN", "program": "dft", "energy_above_hull_meV_per_atom": 44, "magnetic_order": "none"}, "notes_on_the_results": {"notes": ["The parameters are for atoms at rest. Velocities are for the γ ray of 77.3 keV. The splitting has the sign of eQVzz, for the ground level's tabulated quadrupole moment Q of +547 mb (Stone, IAEA, INDC(NDS)-0833, 2021).", "At Au the isomer shift comes out as +4.26 mm/s.", "By Löwdin's projections in the DFT code, Au's d orbitals hold 9.48 electrons, and dxy + dx²−y² − (dxz + dyz)/2 − dz² is 0.00, with z along the axis of Vzz. These counts move charge from anions to cations, so they compare only between sites with like neighbours, and to about 0.03 electron. A positive imbalance makes Vzz more positive, but uneven p orbitals, which aren't counted, often outweigh it.", "The isomer shift is against a source in Pt, from the density at the nucleus by a straight line that is fitted to the measured shifts of 12 sites. It misses those by nearly a fifth of their range, so the shift isn't given as a value."]}, "run_times": {"this_property": ["r²SCAN single point with electric field gradients (8 atoms, 2,560 k-points): 1.8 min on 4 vCPUs (Intel Xeon).", "r²SCAN single point with electric field gradients on a coarser k-mesh as a check (8 atoms, 1,350 k-points): 32 s on 4 vCPUs (AMD EPYC).", "r²SCAN single point (8 atoms, 600 k-points): 41 s on 4 vCPUs (AMD EPYC).", "Together these used 12 vCPU-minutes."]}}